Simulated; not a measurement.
{"formula": "Sr2CoFeO6", "space_group": "I4/mmm", "property": "relaxed structure and formation energy", "method": {"name": "r²SCAN+U (U = 2.3 eV on Co and 2.5 eV on Fe)", "program": "dft", "known_error": "On oxides and halides with a U in our tests, it missed measured formation enthalpies by 0.03 eV per atom and volumes by 1% on average. Its competing phases and elements may have used any of our builds. Put on one zero, their energies agreed within 0.13 meV per atom in nine of ten, but about one magnetic run in fifty ended in another state."}, "notes": ["A learned potential took the relaxation's first steps, and DFT finished it. No distortion of lower symmetry was looked for, except any that an order of spins or orbitals brings, so the crystal may be unstable against one.", "The hull is built from a list of measured and predicted phases of these elements, in the same method. Most of those were relaxed by a learned potential and then loosely by DFT, which in a few left the potential's cell as it was.", "The energies of the metals with a U, and of O₂, F₂ and Cl₂, each have a shift that is fitted to measured formation enthalpies.", "The states at the Fermi level are averaged over about 0.1 eV.", "A label such as O1 counts that element's sites, in the structure's order.", "The formation energy is relative to fcc Sr (ferromagnetic in r²SCAN, unlike the real metal; the moments lower that metal by about 8 meV per Sr atom), Co's fitted energy, Fe's fitted energy and O₂'s fitted energy.", "The relaxed crystal is itself among the listed phases, one from the Materials Project.", "r²SCAN+U can choose the wrong magnetic order, or give one to a crystal that really has none."], "caution": "Some of these results are doubtful; see the notes after them.", "values": {"formation_energy_eV_per_atom": -2.062, "energy_above_hull_meV_per_atom": 32, "band_gap_eV": 0.0, "states_at_fermi_level_per_eV_per_atom": 0.12, "unenhanced_sommerfeld_coefficient_mJ_per_K2_per_mol_of_atoms": 0.27, "density_g_per_cm3": 5.62, "volume_Å3_per_atom": 11.4, "magnetic_order": "ferromagnetic", "kind_of_order_is_decided_in_this_method": true, "net_moment_μB_per_formula_unit": 7.01, "dimensions_of_bonding": 3, "is_polar": false, "nearest_neighbours_Å": {"Co–O": 1.79, "Fe–O": 1.87, "Sr–O": 2.71}, "neighbours": {"Sr": "12 O (8 at 2.71 and 4 at 2.75 Å) [SrO₁₂ cuboctahedron]", "Co": "6 O (2 at 1.79 and 4 at 2.01 Å, the nearest two 180° apart) [CoO₆ octahedron, uneven bonds]", "Fe": "6 O (4 at 1.87 and 2 at 1.99 Å) [FeO₆ octahedron]", "O1": "1 Co at 1.79 Å, 1 Fe at 1.99 Å (Co–O–Fe 180°) and 4 Sr at 2.75 Å", "O2": "1 Fe at 1.87 Å, 1 Co at 2.01 Å (Fe–O–Co 180°) and 4 Sr at 2.71 Å"}, "shortest_distances_of_other_pairs_Å": {"Sr–Co": 3.33, "Sr–Fe": 3.33, "Sr–Sr": 3.78, "Co–Fe": 3.78}, "lowest_mixture_of_other_formulas": [{"formula": "Sr4Fe3O10", "space_group": "I4/mmm", "share_of_atoms": 0.567, "formation_energy_eV_per_atom": -2.356, "structure_is_from": "Alexandria"}, {"formula": "SrCo3O6", "space_group": "C2", "share_of_atoms": 0.333, "formation_energy_eV_per_atom": -1.619, "structure_is_by_analogy": true}, {"formula": "SrO2", "space_group": "C2/c", "share_of_atoms": 0.1, "formation_energy_eV_per_atom": -2.196, "structure_is_from": "OQMD"}], "energy_above_that_mixture_meV_per_atom": 32}, "measured": ["Measured on SrFe0.5Co0.5O3 (alloy, Pm-3m): saturation moment per atom 0.604 μB.", "Measured on SrFe0.5Co0.5O3 (alloy, Pm-3m): saturation moment per atom 0.6 μB."], "structure": {"cell": {"a": 5.492, "c": 7.56}, "sites": [["Sr", "4d", 0, 0.5, 0.25], ["Co", "2a", 0, 0, 0], ["Fe", "2b", 0, 0, 0.5], ["O", "4e", 0, 0, 0.2367], ["O", "8h", 0.2592, 0.2592, 0]], "relaxed_in": "r²SCAN+U (U = 2.3 eV on Co and 2.5 eV on Fe)", "before_relaxation": {"source": "a calculated one from the Alexandria database", "space_group": "I4/mmm", "cell": {"a": 5.554, "c": 7.679}, "sites": [["Sr", "4d", 0, 0.5, 0.25], ["Co", "2a", 0, 0, 0], ["Fe", "2b", 0, 0, 0.5], ["O", "4e", 0, 0, 0.2325], ["O", "8h", 0.2543, 0.2543, 0]]}}, "notes_on_the_results": {"notes": ["Through its 12 O, Sr shares faces with 6 Sr, 4 Co and 4 Fe, and corners with 12 Sr. Through its 6 O, Co shares faces with 8 Sr, and corners with 6 Fe. Through its 6 O, Fe shares faces with 8 Sr, and corners with 6 Co.", "The SrO₂ in the mixture lies 9 meV per atom below a measured form, which is in space group I4/mmm (COD 1010114).", "Another structure of this formula, one from the Materials Project in space group Fm-3m, lies 11 meV per atom above the crystal.", "The Co and Fe ions lie on a symmetry axis and, by a rough count from the net moment, may have their d level partly filled, and no run started from a Jahn–Teller distortion that alternates from ion to ion. So r²SCAN+U could have missed a gap that needs such a distortion, or an order of the orbitals or charges.", "Occupations of the d shells' natural orbitals, out of 1 for each spin, with U = 2.3 eV on Co and 2.5 eV on Fe: Co, majority 1.00 × 3, 0.94, 0.84 and minority 0.99, 0.38, 0.29 × 2, 0.21; Fe, majority 1.00 × 3, 0.88, 0.78 and minority 0.34, 0.26, 0.20 × 3.", "The electrons with a U may settle in several states, and this is the lowest that a search found in this cell.", "It has no gap, as the valence and conduction bands overlap, by at least 0.60 eV.", "The crystal comes out as a metal with its U, which suits insulators: a U favours moments, and an order of charges or orbitals that would open a gap can be missed."]}, "run_times": {"relaxation_and_ground_state": ["The learned potential PET-OMat, first guess at the structure, which DFT may not use (10 atoms): 10 s on 4 vCPUs (AMD EPYC).", "r²SCAN+U single point, 10 runs (spin-polarised): from 8 s (10 atoms, 75 k-points) to 18 s (20 atoms, 108 k-points, light settings) on 4 vCPUs, summing to 2.0 min.", "r²SCAN+U single point, 6 runs (spin-polarised): from 9 s (20 atoms, 108 k-points, light settings) to 42 s (40 atoms, 256 k-points) on 16 vCPUs (AMD EPYC), summing to 1.8 min.", "r²SCAN+U search for the lowest filling of the orbitals, 2 runs (10 atoms, 3×3×3 k-mesh, spin-polarised, light settings): 7 to 47 s each on 4 vCPUs.", "r²SCAN+U relaxation, 6 runs (spin-polarised): from 16 s (10 atoms, 7×7×7 k-mesh, 9 steps) to 54 s (40 atoms, 100 k-points, 8 steps) on 16 vCPUs (AMD EPYC), summing to 2.9 min.", "r²SCAN+U single point (10 atoms, 6×6×6 k-mesh, light settings): 10 s on 4 vCPUs (AMD EPYC).", "r²SCAN+U single point with band energies, 5 runs (10 atoms, 1,024 k-points, spin-polarised): from 13 s (bands at 36 k-points) to 24 s (bands at 571 k-points) on 16 vCPUs (AMD EPYC), summing to 80 s.", "Together these used 1.8 vCPU-hours."]}}